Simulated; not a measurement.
{"formula": "Na2Ca3PaS6", "space_group": "C2/m", "property": "refractive index and optical absorption", "method": {"name": "r²SCAN by independent particles, moved to HSE06's gap, without excitons, local fields, phonons or spin–orbit coupling", "program": "dft", "known_error": "We have no test on magnets, and in our tests on 54 other crystals with direct gaps over 1.2 eV, it missed the refractive index measured below the gap by 3% on average."}, "notes": ["Spin–orbit coupling, which is left out, splits a partly filled f shell, and may change the gap and this spectrum markedly.", "The onsets share the error of HSE06's gap. We have no test on such magnets, and in our tests on four magnetic dioxides of actinides HSE06 missed the measured gap by 0.3 eV on average.", "Coordinates of k are in the reciprocal axes of the conventional cell.", "The remaining notes are on the crystal's structure and ground state.", "Few compounds of Pa have been made, so a missing competing phase is likelier than usual.", "A partly filled 5f shell has several states in r²SCAN, and a calculation can end in one that is up to 0.1 eV per atom above the lowest, with another gap and another ranking of the magnetic orders.", "r²SCAN puts the filled 5f levels of protactinium too high and the empty ones too low, so the real gap may be much wider than r²SCAN's.", "With spin–orbit coupling a gap in r²SCAN is usually too narrow, so it needn't be nearer the real one than the gap without.", "r²SCAN can choose the wrong magnetic order, or give one to a crystal that really has none."], "caution": "Some of these results are doubtful; see the notes after them.", "structure": {"cell": {"a": 6.997, "b": 12.094, "c": 6.961, "beta": 109.59}, "sites": [["Na", "4g", 0, 0.1658, 0], ["Ca", "2c", 0, 0, 0.5], ["Ca", "4h", 0, 0.33, 0.5], ["Pa", "2b", 0, 0.5, 0], ["S", "4i", 0.2662, 0, 0.2479], ["S", "8j", 0.243, 0.3407, 0.2519]], "relaxed_in": "r²SCAN", "starting_structure": "a calculated one from the Alexandria database"}, "values": {"refractive_index_at_long_wavelengths": 2.11, "electronic_permittivity": 4.46, "refractive_index_at_589_nm": 2.2, "refractive_index_at_589_nm_by_polarisation": {"along b": 2.18, "nearly perpendicular to the bc plane": 2.19, "at 5° from c": 2.23}, "birefringence_at_long_wavelengths": 0.038, "birefringence_at_589_nm": 0.055, "abbe_number": null, "onset_of_direct_absorption_at_1_per_μm_eV": 2.32, "onset_above_band_gap_eV": 0.15, "onset_of_direct_absorption_at_10_per_μm_eV": 4.77, "direct_absorption_at_589_nm_per_μm": 0, "efficiency_of_an_ideal_solar_cell_0.5_μm_thick_by_direct_absorption_percent": 10.2}, "ground_state": {"method": "r²SCAN", "program": "dft", "energy_above_hull_meV_per_atom": 8, "magnetic_order": "ferromagnetic", "kind_of_order_is_decided_in_this_method": false}, "notes_on_the_results": {"notes": ["Every transition is moved up by 1.33 eV, which makes the least direct gap 2.19 eV, as in HSE06. That is also its band gap, to within 0.02 eV.", "The transition across r²SCAN's least direct gap, at the zone-boundary point k = (0, 1, 0), is weak: its Kane energy 2|p|²/m is 0.02 eV, as a mean over polarisations. The first transition at that point whose mean Kane energy is 1 eV or more lies 2.75 eV higher.", "Some polarisation reaches 1 per μm at 2.30 eV, and each has done so by 2.98 eV. But they don't all reach it at once until 3.56 eV.", "Up to 9 eV, the mean ε₂, smoothed by 0.1 eV, has peaks of 0.18 at 2.4 eV, 6.0 at 5.7 eV and 6.8 at 8.1 eV.", "The mean index rises by 0.0388 from 656 to 486 nm, for an Abbe number of 31.0, which doesn't count, since the crystal absorbs at or near those wavelengths.", "Sunlight (AM1.5G) offers 11.1 mA/cm² above the band gap of 2.17 eV, of which a film 500 nm thick on a mirror, with no reflection at its front, absorbs 5.9. With only the radiative loss of a perfect absorber with that gap, a film's efficiency would be 10.2%. That is as uncertain as the absorption near the edge.", "The shift exceeds the gap that it corrects, so the strength of the absorption near the edge is uncertain. Where that absorption is strong, the index is uncertain too, even at long wavelengths. In a magnet one shift for all transitions is crude, and those within an ion's own shell, which colour many such crystals, are missing. With Pa, spin–orbit coupling could lower the edge by anything from almost nothing to about 1.2 eV, and no value from this spectrum is corrected for that. If p, d or f levels of Pa form a band edge, spin–orbit coupling mixes them, which can brighten a weak or forbidden transition, though not one that parity forbids, and can shrink the spread between polarisations. r²SCAN misplaces the f levels of Pa, so the transitions from or to them are unreliable.", "The remaining notes are on the crystal's structure and ground state.", "The ground state's moments on protactinium are the spins alone, without the orbital moments that spin–orbit coupling brings. The real moments on protactinium, and their order, may be quite different, or they may vanish.", "The magnetic order is undecided, since the lowest states are too close to rank with confidence.", "The gap depends on the order: in r²SCAN and on the same k-points, another state, with opposed spins and no net moment, has a gap that is 0.09 eV wider."]}, "run_times": {"this_property": ["HSE06 single point with band energies, 2 runs (12 atoms, 3×3×3 k-mesh, bands at 5 k-points, spin-polarised): 3.2 to 3.9 min each on 16 vCPUs (Intel Xeon).", "PBEsol+U single point, 2 runs (12 atoms, 12 k-points, spin-polarised): 20 to 23 s each on 4 vCPUs (Intel Xeon).", "PBEsol+U search for the lowest filling of the orbitals (12 atoms, 12 k-points, spin-polarised, light settings): 14 s on 4 vCPUs (Intel Xeon).", "r²SCAN single point with independent-particle optics, 2 runs (12 atoms, 180 k-points, spin-polarised): 55 s (1 k-point for the optics, 45 empty bands) and 15 min (79 empty bands, k·p interpolation between the k-points) on 16 vCPUs (Intel Xeon).", "Together these used 6.1 vCPU-hours."]}}